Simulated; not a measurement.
{"material": "amorphous SiO₂/largely crystalline HfO₂ with an oxide layer of Pm", "family": "dipole layers between amorphous silica and largely crystalline hafnia", "design": {"dopant": "Pm", "codopant": null, "share": 50}, "added_cations_1e14_per_cm2": {"Pm": 7.26}, "method": "Learned potentials made this structure. NEP89 quenched the two films, and PET-MAD relaxed them, and then, with every mass set to 25 u, melted the middle of the stack at 5000 K, held it at 3200 K for 4.5 ps, cooled it to 1400 K in 9 ps and then to 100 K, and relaxed it. r²SCAN in our DFT code at 500 eV (PAW, Γ point, dipole correction) then relaxed it for up to 12 steps, towards 0.12 eV/Å. Atoms tagged 0 stayed where the potentials put them, and those tagged 2 moved as one body. The undoped stacks' and crystalline oxides' values were calculated beforehand in our DFT code, with the same PAW files. A threshold shift is the vacuum step of a blank, which is the same stack with a layer of HfO₂, less this stack's. The learned potential is poor for open 4f shells, so it melted La in place of Pm, and only the DFT relaxation tells the two apart. There Pm is trivalent, with its 4f electrons held in the core, so their levels are left out of the gap.", "check_against_measurements": "This method missed its check: for six elements, differences between mean shifts were 0.32 V off, where 0.25 was allowed and predicting no change gives 0.44. That supports a large change's direction, and not its size. The other quantities are unchecked. No measured shift was compared for Pm.", "limits": "There is no silicon channel, gate metal or fixed charge, and the layer was put at the interface by hand. The potentials have no explicit long-range electrostatics. PET-MAD's energies favour large dipoles more than r²SCAN's do, so it probably exaggerates differences between layers. The slab's free faces can set its gap. The melt's height is fixed by an assumed volume for each oxide, which the added thickness mostly repeats.", "note": "This is one small glass. Its step scatters from glass to glass by 0.6 to 1.2 V, depending on the layer, so only the mean of many is a prediction. A state's shares are as our DFT code divides it among the atoms, and another division would give other shares.", "caution": "Some of these results are doubtful; see the notes after them.", "zero_of_the_shifts": "The blank only adds HfO₂ to HfO₂, which should shift nothing, yet its vacuum step lies 0.26 ± 0.05 V from that of the stack with no layer, for an unknown cause. So the zero of these shifts is unsure by about that much, and those from the blank were mostly more negative than the measured ones.", "threshold_shift_of_all_cells_V": {"mean": -0.532, "standard_error": 0.08, "cells": 127, "mean_from_the_stack_with_no_layer": -0.267}, "r2SCAN": {"vacuum_step_hafnia_less_silica_eV": -1.56, "slab_gap_eV": 3.724, "highest_filled_state_shares": {"O": 0.95, "Si": 0.03, "Hf": 0.0, "Pm": 0.02}, "lowest_empty_state_shares": {"O": 0.42, "Si": 0.0, "Hf": 0.53, "Pm": 0.05}, "threshold_shift_V": 0.458, "largest_force_left_eV_per_angstrom": 0.095, "dopants": {"Pm": {"effective_coordination_number": 5.46, "oxygen_bond_angstrom": 2.364, "share_of_its_oxygens_on_Si": 0.44, "share_of_its_oxygens_on_Hf": 0.62}}, "Si_O_Si_bridges": 42, "oxygens_on_one_Si": 12, "O_O_bonds": 0}, "structure_from_the_learned_potentials": {"cell_angstrom": [10.5, 10.5, 29.0], "elements": "O Si O Si O O Si Si O Si O Si O O O O Si O O O O Si Si O O O Si O O O O O Si O O O O Si O O O O Si O O Si Si Si O O O Si O O Si O O O O O O Si Si O O O O O Si Si Si Si O O O O O Hf O Hf O Hf O O O O Hf O O O Hf O O O Hf Hf O O O O O Hf O O O Hf O O O O O Hf Hf Hf Hf Hf Hf O O Hf O O O O Hf Hf O Hf O O Hf O Hf O O O O Hf Hf Hf O O O O O O Pm O O O Pm O Pm Pm O O O Pm O Pm Pm O Pm O", "tags": "11000111100000111010100001100110101010001001010000001100100111111111110012121112111122121221121111122122122212211212212221221212222211112212121111111111111111111111", "positions_angstrom": [[2.747, 1.243, 10.9], [10.278, 10.063, 15.374], [5.775, 4.204, 5.435], [0.482, 7.724, 6.078], [7.397, 4.171, 7.445], [2.918, 4.115, 9.952], [6.895, 10.224, 11.392], [5.088, 7.957, 11.645], [5.962, 0.808, 12.032], [7.151, 4.893, 5.998], [1.87, 5.605, 8.313], [2.647, 4.184, 8.324], [4.549, 8.046, 6.336], [10.038, 4.964, 7.31], [6.95, 2.577, 9.531], [2.554, 6.847, 10.454], [6.602, 6.363, 9.606], [0.224, 9.252, 5.534], [5.652, 6.557, 10.933], [6.677, 8.81, 7.449], [8.475, 0.032, 11.672], [1.114, 0.074, 5.986], [10.056, 5.0, 5.678], [2.691, 8.866, 8.239], [0.391, 0.531, 7.354], [1.046, 4.978, 11.693], [2.525, 5.304, 11.052], [0.072, 7.45, 7.654], [1.223, 1.496, 5.205], [10.146, 5.962, 9.822], [9.186, 9.537, 16.457], [8.544, 4.627, 5.174], [2.736, 8.443, 9.88], [0.797, 4.043, 5.198], [0.351, 0.985, 11.972], [3.434, 2.932, 5.489], [6.807, 10.124, 9.754], [5.918, 7.465, 6.967], [4.088, 4.281, 7.588], [10.306, 6.548, 5.196], [10.346, 7.265, 12.197], [8.363, 1.619, 7.54], [0.286, 5.98, 8.334], [8.987, 5.066, 12.28], [2.669, 10.062, 6.04], [7.439, 3.548, 10.756], [9.507, 0.617, 8.162], [7.537, 9.067, 8.794], [5.611, 6.534, 8.259], [2.092, 7.518, 6.026], [8.942, 9.605, 8.267], [4.738, 3.371, 6.392], [8.758, 2.674, 11.404], [9.866, 1.176, 9.611], [7.131, 2.637, 7.929], [1.788, 3.089, 7.451], [8.364, 7.197, 14.1], [5.706, 2.26, 7.162], [6.842, 6.506, 6.03], [7.458, 5.022, 9.966], [6.475, 8.755, 11.956], [9.473, 1.196, 11.156], [9.875, 7.54, 13.733], [6.334, 3.701, 11.889], [3.434, 4.921, 12.35], [2.416, 10.141, 13.022], [4.213, 8.757, 10.516], [1.615, 9.364, 10.611], [1.802, 0.187, 11.627], [10.148, 5.814, 11.454], [1.808, 2.898, 5.814], [3.081, 8.616, 6.674], [0.269, 7.064, 17.702], [2.051, 9.234, 23.822], [5.404, 5.68, 20.206], [5.551, 9.232, 23.818], [9.206, 5.588, 20.147], [0.484, 6.4, 19.613], [6.238, 7.727, 17.56], [3.802, 2.835, 23.384], [9.193, 2.927, 19.856], [3.529, 7.515, 19.918], [9.423, 4.87, 16.391], [7.61, 3.488, 14.724], [3.804, 4.304, 21.993], [7.303, 4.303, 22.002], [4.156, 4.484, 19.148], [2.06, 6.791, 23.767], [2.279, 5.615, 20.217], [0.301, 4.307, 22.006], [7.301, 2.83, 23.389], [6.382, 6.03, 15.552], [2.663, 3.037, 19.325], [9.051, 6.79, 23.774], [0.836, 5.529, 16.451], [3.876, 1.377, 19.676], [5.31, 2.909, 19.615], [1.311, 3.829, 15.432], [1.279, 9.809, 16.035], [2.055, 3.983, 23.814], [7.305, 1.578, 21.803], [4.768, 6.578, 16.541], [3.81, 6.832, 21.808], [0.294, 1.581, 21.808], [4.965, 4.046, 14.561], [5.554, 5.422, 22.29], [0.299, 9.553, 22.008], [7.304, 6.831, 21.812], [5.284, 8.377, 19.787], [3.8, 9.552, 22.002], [9.049, 3.982, 23.822], [0.729, 2.35, 19.728], [6.175, 3.244, 16.134], [3.803, 8.084, 23.395], [3.079, 4.34, 14.27], [0.301, 8.086, 23.402], [9.051, 5.423, 22.298], [1.66, 8.196, 19.702], [5.552, 1.539, 23.754], [7.301, 8.083, 23.398], [3.8, 1.578, 21.802], [8.822, 0.352, 20.048], [7.303, 9.55, 22.004], [5.553, 6.788, 23.768], [7.425, 1.759, 19.731], [0.3, 2.835, 23.392], [5.744, 0.465, 19.972], [5.552, 0.166, 22.285], [0.303, 6.833, 21.816], [9.049, 9.234, 23.826], [2.05, 0.17, 22.291], [5.549, 3.98, 23.815], [6.956, 7.172, 19.568], [3.672, 6.436, 18.27], [8.606, 8.134, 19.079], [0.518, 4.559, 18.446], [2.05, 1.543, 23.759], [9.05, 0.17, 22.292], [8.874, 4.303, 18.369], [2.054, 5.423, 22.292], [2.909, 2.395, 14.043], [9.047, 1.54, 23.765], [1.955, 0.651, 20.224], [5.518, 1.458, 16.101], [4.413, 7.52, 13.02], [2.898, 5.985, 15.579], [9.657, 3.235, 14.109], [10.273, 1.152, 15.031], [3.564, 0.508, 17.926], [7.511, 2.769, 17.861], [2.57, 8.34, 14.337], [0.493, 1.457, 18.06], [10.418, 9.619, 18.638], [6.66, 5.549, 13.343], [0.376, 6.699, 14.768], [7.666, 7.598, 9.508], [4.809, 4.387, 17.26], [4.331, 2.25, 12.069], [10.27, 9.097, 14.036], [2.111, 1.502, 16.138], [5.464, 9.959, 17.296], [7.449, 5.637, 18.279], [8.284, 7.179, 16.519], [4.227, 8.456, 15.976]]}, "structure_after_r2SCAN": {"cell_angstrom": [10.5, 10.5, 29.0], "elements": "O Si O Si O O Si Si O Si O Si O O O O Si O O O O Si Si O O O Si O O O O O Si O O O O Si O O O O Si O O Si Si Si O O O Si O O Si O O O O O O Si Si O O O O O Si Si Si Si O O O O O Hf O Hf O Hf O O O O Hf O O O Hf O O O Hf Hf O O O O O Hf O O O Hf O O O O O Hf Hf Hf Hf Hf Hf O O Hf O O O O Hf Hf O Hf O O Hf O Hf O O O O Hf Hf Hf O O O O O O Pm O O O Pm O Pm Pm O O O Pm O Pm Pm O Pm O", "tags": "11000111100000111010100001100110101010001001010000001100100111111111110012121112111122121221121111122122122212211212212221221212222211112212121111111111111111111111", "positions_angstrom": [[2.845, 1.608, 10.592], [10.428, 10.759, 14.942], [5.775, 4.204, 5.435], [0.482, 7.724, 6.078], [7.397, 4.171, 7.445], [2.922, 4.225, 9.945], [6.911, 10.417, 11.373], [5.103, 8.171, 11.604], [5.908, 0.996, 11.908], [7.151, 4.893, 5.998], [1.87, 5.605, 8.313], [2.647, 4.184, 8.324], [4.549, 8.046, 6.336], [10.038, 4.964, 7.31], [6.929, 2.631, 9.533], [2.59, 7.03, 10.357], [6.582, 6.425, 9.616], [0.224, 9.252, 5.534], [5.695, 6.732, 10.973], [6.677, 8.81, 7.449], [8.476, 0.3, 11.705], [1.114, 0.074, 5.986], [10.056, 5.0, 5.678], [2.691, 8.866, 8.239], [0.391, 0.531, 7.354], [1.172, 5.314, 11.751], [2.607, 5.504, 10.949], [0.072, 7.45, 7.654], [1.223, 1.496, 5.205], [10.148, 5.968, 9.799], [9.299, 10.284, 16.003], [8.544, 4.627, 5.174], [2.803, 8.612, 9.858], [0.797, 4.043, 5.198], [0.468, 1.267, 11.797], [3.434, 2.932, 5.489], [6.871, 10.174, 9.747], [5.918, 7.465, 6.967], [4.088, 4.281, 7.588], [10.306, 6.548, 5.196], [10.437, 7.689, 11.843], [8.363, 1.619, 7.54], [0.286, 5.98, 8.334], [9.16, 5.438, 12.318], [2.669, 10.062, 6.04], [7.397, 3.626, 10.743], [9.507, 0.617, 8.162], [7.537, 9.067, 8.794], [5.611, 6.534, 8.259], [2.092, 7.518, 6.026], [8.942, 9.605, 8.267], [4.738, 3.371, 6.392], [8.811, 2.922, 11.33], [9.827, 1.251, 9.58], [7.131, 2.637, 7.929], [1.788, 3.089, 7.451], [8.606, 7.815, 13.779], [5.706, 2.26, 7.162], [6.842, 6.506, 6.03], [7.443, 5.104, 9.978], [6.484, 8.951, 11.988], [9.507, 1.422, 11.134], [10.094, 8.158, 13.366], [6.337, 3.861, 11.9], [3.637, 5.151, 12.133], [2.718, 10.821, 12.832], [4.32, 8.91, 10.384], [1.784, 9.618, 10.624], [1.949, 0.587, 11.416], [10.279, 6.125, 11.4], [1.808, 2.898, 5.814], [3.081, 8.616, 6.674], [0.357, 7.922, 17.226], [2.247, 10.357, 23.38], [5.622, 6.776, 19.782], [5.747, 10.355, 23.376], [9.38, 6.632, 19.74], [0.623, 7.454, 19.176], [6.482, 8.676, 17.082], [3.998, 3.958, 22.942], [9.371, 3.949, 19.501], [3.647, 8.588, 19.443], [9.628, 5.698, 16.007], [7.775, 4.257, 14.536], [4.0, 5.427, 21.551], [7.499, 5.426, 21.56], [4.34, 5.523, 18.804], [2.256, 7.914, 23.324], [2.456, 6.729, 19.782], [0.497, 5.43, 21.564], [7.496, 3.953, 22.947], [6.606, 6.902, 15.16], [2.842, 4.083, 18.882], [9.246, 7.913, 23.332], [1.064, 6.331, 16.127], [4.051, 2.427, 19.224], [5.501, 3.951, 19.218], [1.478, 4.528, 15.188], [1.374, 10.54, 15.727], [2.251, 5.106, 23.372], [7.501, 2.701, 21.36], [4.978, 7.42, 16.11], [4.005, 7.955, 21.366], [0.49, 2.704, 21.366], [5.193, 4.861, 14.399], [5.75, 6.544, 21.848], [0.495, 10.676, 21.566], [7.5, 7.954, 21.369], [5.388, 9.464, 19.188], [3.996, 10.675, 21.559], [9.245, 5.104, 23.38], [0.894, 3.376, 19.28], [6.382, 4.054, 15.932], [3.998, 9.206, 22.953], [3.312, 4.99, 14.082], [0.497, 9.209, 22.96], [9.247, 6.545, 21.856], [1.768, 9.261, 19.14], [5.748, 2.661, 23.312], [7.497, 9.206, 22.956], [3.996, 2.7, 21.36], [9.034, 1.362, 19.592], [7.499, 10.673, 21.562], [5.749, 7.911, 23.326], [7.613, 2.74, 19.305], [0.496, 3.957, 22.95], [5.906, 1.509, 19.586], [5.748, 1.289, 21.843], [0.499, 7.956, 21.374], [9.245, 10.357, 23.384], [2.246, 1.293, 21.849], [5.745, 5.103, 23.373], [7.114, 8.214, 19.077], [3.895, 7.443, 17.866], [8.833, 9.116, 18.702], [0.709, 5.495, 18.132], [2.245, 2.665, 23.317], [9.246, 1.293, 21.85], [9.064, 5.313, 18.022], [2.25, 6.546, 21.85], [3.267, 3.01, 14.024], [9.243, 2.662, 23.323], [2.16, 1.722, 19.798], [5.981, 2.204, 15.974], [4.262, 7.839, 12.913], [3.057, 6.71, 15.33], [9.864, 4.001, 14.082], [10.434, 1.847, 14.615], [3.677, 1.525, 17.491], [7.746, 3.804, 17.53], [2.657, 9.024, 14.139], [0.59, 2.407, 17.649], [10.481, 10.575, 18.136], [6.941, 5.946, 13.146], [0.685, 7.41, 14.367], [7.681, 7.619, 9.513], [5.034, 5.355, 16.954], [4.326, 2.484, 12.009], [10.51, 9.729, 13.642], [2.138, 2.215, 15.85], [5.481, 10.754, 16.941], [7.653, 6.647, 17.87], [8.452, 8.012, 16.079], [4.313, 9.301, 15.622]]}, "notes_on_the_results": {"known_limit": "Where our DFT code holds a lanthanide's 4f shell in the core, it uses pslibrary's PAW files with an added f projector. That projector was set by agreement with VASP, so a repeat in VASP isn't wholly independent. "}, "run_times": ["melt and quench of 2 cells with the learned potential PET-MAD, 64 runs (164 atoms): 2,072 to 5,028 s each on 4 vCPUs (AMD EPYC, Intel Xeon).", "r²SCAN relaxation in our DFT code, 128 runs (164 atoms): 156 to 1,005 s each on 16 vCPUs (AMD EPYC, Intel Xeon).", "HSE06 single point in our DFT code, 4 runs (164 atoms): 430 to 716 s each on 16 vCPUs (AMD EPYC, Intel Xeon)."]}